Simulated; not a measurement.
{"formula": "Sr4V2O4(Se2O5)(SeO3)4", "space_group": "Fdd2", "property": "the gap and the moments in a hybrid functional", "method": {"name": "a hybrid functional, starting from the crystal as relaxed in r²SCAN", "program": "dft", "settings": {"hybrid": "PBE0"}, "run_in": "PBE0", "as_run": ["The DFT code calculated the crystal as relaxed in r²SCAN, with no atom moved, in PBE0, which has 25% exact exchange at every range, with the rest of exchange and correlation from PBE."], "in_general": "Bands and any moments are made self-consistent in the hybrid from the ground state's magnetic order, with atoms held and without spin–orbit coupling. The less a crystal screens, the more exact exchange it needs. In our tests against 125 nonmagnetic solids' measured gaps, HSE06 was mostly nearer where PBE0 gave under 5 eV, which averaged 0.5 too wide. PBE0 was nearer above. Beyond 6.5 eV both fell short. The DFT code gives the levels and the moments, and our own scripts find the band edges among them."}, "notes": ["The DFT code calculated the crystal as relaxed in r²SCAN, with no atom moved, in PBE0, which has 25% exact exchange at every range, with the rest of exchange and correlation from PBE."], "values": {"band_gap_by_PBE0_in_eV": 4.92}, "structure": {"cell": {"a": 12.15, "b": 25.342, "c": 12.896}, "sites": [["Sr", "16b", 0.1076, 0.2142, 0], ["Sr", "16b", 0.1209, 0.3775, 0.9769], ["V", "16b", 0.1072, 0.1303, 0.2554], ["Se", "16b", 0.0992, 0.0617, 0.9579], ["Se", "16b", 0.1082, 0.4497, 0.7235], ["Se", "16b", 0.1233, 0.0235, 0.507], ["O", "8a", 0, 0, 0.44], ["O", "16b", 0.0156, 0.4236, 0.5312], ["O", "16b", 0.0339, 0.4056, 0.7978], ["O", "16b", 0.0388, 0.2131, 0.5551], ["O", "16b", 0.0474, 0.0524, 0.8367], ["O", "16b", 0.0585, 0.165, 0.1596], ["O", "16b", 0.0696, 0.0504, 0.6146], ["O", "16b", 0.0703, 0.1546, 0.3978], ["O", "16b", 0.0768, 0.2166, 0.802], ["O", "16b", 0.0808, 0.3279, 0.46], ["O", "16b", 0.0871, 0.3706, 0.1891]], "relaxed_in": "r²SCAN", "starting_structure": "a measured one from the Crystallography Open Database"}, "notes_on_the_results": {"notes": ["Band gap (PBE0): 4.92 eV, direct, at Γ. The conduction bands are as low at the zone-boundary point k = (1, 0, 0), to within 0.01 eV. r²SCAN's own gap is 3.00 eV, and direct. Here k is in the reciprocal axes of the conventional cell."]}, "run_times": {"this_calculation": ["PBE0 single point with band energies (66 atoms, 9 k-points, bands at 4 k-points): 2.3 min on 32 vCPUs (Intel Xeon)."]}}